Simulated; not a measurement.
{"formula": "Na3DyTm2S6", "space_group": "C2/m", "property": "band gap", "method": {"name": "HSE06, without phonons or spin–orbit coupling", "program": "our DFT code", "known_error": "In our tests on six semiconductors with 4f electrons in the core, HSE06's gap was narrower than the measured one, mostly an edge of absorption, by 0.35 eV on average and by up to 0.6."}, "notes": ["HSE06's band edges were sought on its k-mesh, at points where the ground state's bands lie at or near their edges, and where its own levels pointed to a narrower gap. So a place that symmetry doesn't fix is usually taken from those bands, and is only rough.", "Real 4f levels can lie within the gap, and absorb light below it.", "Coordinates of k are in the reciprocal axes of the conventional cell.", "The remaining notes are on the crystal's structure and ground state.", "Dy and Tm are calculated as trivalent, with their 4f electrons held in the core, so those moments and levels are left out. Their PAW files are pslibrary's, regenerated with an added f projector that was set by agreement with VASP.", "Tm's empty 4f level may really lie below the conduction band, and narrow the gap."], "structure": {"cell": {"a": 6.809, "b": 11.794, "c": 6.99, "beta": 108.95}, "sites": [["Na", "2a", 0, 0, 0], ["Na", "4g", 0, 0.3335, 0], ["Dy", "2d", 0, 0.5, 0.5], ["Tm", "4h", 0, 0.1667, 0.5], ["S", "4i", 0.2387, 0, 0.7264], ["S", "8j", 0.2438, 0.3316, 0.7261]], "relaxed_in": "r²SCAN", "starting_structure": "a calculated one from the Alexandria database"}, "values": {"band_gap_eV": 3.25, "gap_type": "indirect", "valence_top_at": "Γ", "conduction_bottom_at": "zone-boundary point k = (0, 1, 0)", "least_direct_gap_eV": 3.66, "least_direct_gap_at": "near k = (0, 0.85, 0)"}, "ground_state": {"method": "r²SCAN", "program": "our DFT code", "energy_above_hull_meV_per_atom": 0, "band_gap_eV": 2.71, "magnetic_order_without_4f_moments": "none"}, "run_times": {"this_property": ["Our DFT code, HSE06 single point with band energies (12 atoms, 36 k-points, bands at 4 k-points): 84 s on 16 vCPUs (Intel Xeon)."]}}